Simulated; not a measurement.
{"formula": "ZrVCr", "space_group": "Imma", "property": "a calculation that gave no result", "of": {"calculation": "magnetocrystalline anisotropy", "settings": {"functional": "r2SCAN", "self-consistent": false}}, "method": {"name": "magnetocrystalline anisotropy, for the crystal as relaxed in r²SCAN", "program": "dft"}, "notes": ["The remaining notes are on the crystal's structure and ground state.", "r²SCAN puts the magnetic metals Cr, Fe and Co too low in energy beside many of their compounds, so one that has been made can seem unstable, most of all where that element is among its competing phases.", "r²SCAN can give a metal moments that are too large, or that the real one lacks, and can choose the wrong order."], "caution": "The crystal's structure or ground state is in some doubt; see the notes after the results.", "structure": {"cell": {"a": 5.102, "b": 5.178, "c": 7.487}, "sites": [["Zr", "4e", 0, 0.25, 0.6259], ["V", "4a", 0, 0, 0], ["Cr", "4c", 0.25, 0.25, 0.25]], "relaxed_in": "r²SCAN", "starting_structure": "a calculated one from the Alexandria database"}, "ground_state": {"method": "r²SCAN", "program": "dft", "energy_above_hull_meV_per_atom": 66, "magnetic_order": "antiferromagnetic"}, "notes_on_the_results": {"notes": ["The anisotropy is not settled, since the spins' response to spin–orbit coupling comes out unstable. An unstable response may be the method's fault, or the calculated collinear order may be no minimum.", "The remaining notes are on the crystal's structure and ground state.", "In its magnetic order, a distortion strains the crystal by up to 0.2%, which is averaged out in the structure that is given."]}, "run_times": {"this_calculation": ["r²SCAN single point with force-theorem magnetic anisotropy, stopped by an error, 3 runs (6 atoms, 392 k-points, spin-polarised): 62 s to 2.4 min each on 16 vCPUs (AMD EPYC), summing to 5.0 min."]}}